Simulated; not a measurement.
{"formula": "Gd2Co2Al", "space_group": "Immm", "property": "optical response and colour of a metal", "method": {"name": "r²SCAN", "program": "dft", "known_error": "In our tests on 21 metals, its reflectance near 633 nm missed the measured one by 4 percentage points in the median, but by 19 to 28 in copper, TiN and AuAl₂, and in an earlier test by 38 in VN."}, "notes": ["The spectrum is that of independent particles, without local fields or spin–orbit coupling. The free electrons' damping isn't calculated, but taken as 0.1 eV. The transitions between bands are smeared by 0.1 eV, and their lifetimes, which would smooth peaks and dips, are left out.", "A reflectance is a flat surface's at normal incidence, and the colour is that of its mirror reflection in daylight. They and ε are means over polarisations. The film is free-standing and has that mean ε, and the sunlight is AM1.5G. The sphere is far smaller than the wavelength, and a value for a range is a mean over photon energy.", "These are the figures of the magnetic order that is given, and can change much with that order. The plasma energy and colour can be far off if the moments are false. r²SCAN misplaces the f levels of Gd, so the transitions from or to them are unreliable.", "The lowest plasmon is taken as the first energy at which ε₁ rises through zero with an ε₂ under 2, or under 5 if that zero is sharp. The strongest peak of energy loss can lie far higher. Over 8 eV ε₁ often grazes zero, so the plasmon can be many eV wide, and another zero could have counted. Its energy hasn't been tested against measurement.", "The remaining notes are on the crystal's structure and ground state.", "r²SCAN puts the magnetic metals Cr, Fe and Co too low in energy beside many of their compounds, so one that has been made can seem unstable, most of all where that element is among its competing phases.", "r²SCAN can give a metal moments that are too large, or that the real one lacks, and can choose the wrong order."], "values": {"unscreened_plasma_energy_of_free_electrons_eV": 3.54, "least_unscreened_plasma_energy_over_polarisations_eV": 2.69, "polarisation_of_plasmon_and_onset": "along a", "lowest_plasmon_eV": 13.92, "interband_onset_eV": null, "reflectance_percent": {"450 nm": 52, "550 nm": 55, "633 nm": 56, "650 nm": 56}, "permittivity_at_633_nm": {"ε1": -1.0, "ε2": 20}, "interband_ε2": {"0.5 eV": 54, "0.75 eV": 46, "1 eV": 32, "1.25 eV": 27, "1.5 eV": 24, "2 eV": 20, "3 eV": 12, "5 eV": 6.2}, "plasmonic_quality_−ε1/ε2_at_633_nm": 0.05, "colour_CIELAB": {"L*": 79, "a*": 0, "b*": 2, "C*": 2}, "sunlight_absorbed_by_an_opaque_piece_percent": 42, "daylight_through_a_10_nm_film_percent": 24, "width_of_hyperbolic_range_eV": 0.0, "absorption_of_a_small_sphere_in_water_um2_per_um3": {"400 to 700 nm": 17, "700 to 1350 nm": 5.3}, "mean_interband_ε2_from_800_to_2500_nm": 35}, "structure": {"cell": {"a": 4.157, "b": 5.326, "c": 8.674}, "sites": [["Gd", "4i", 0, 0, 0.2958], ["Co", "4g", 0, 0.2845, 0], ["Al", "2b", 0, 0.5, 0.5]], "relaxed_in": "r²SCAN", "starting_structure": "a measured one from the Crystallography Open Database"}, "ground_state": {"method": "r²SCAN", "program": "dft", "energy_above_hull_meV_per_atom": 32, "magnetic_order": "ferrimagnetic"}, "notes_on_the_results": {"notes": ["The free electrons' plasma energy is 3.54 eV (4.3 along a, 3.5 along b and 2.7 along c). The plasmon is given for light polarised along a, where the crystal conducts best. That polarisation's ε₁ first rises through zero at 4.89 eV, but with an ε₂ of 5.1 that is too damped to count as a plasmon. The lowest zero that is sharp, or has little loss, is the plasmon at 13.92 eV.", "For light polarised along a, the ε₂ of the transitions between bands is already over 1 at 0.3 eV, the lowest energy that is looked at, so no onset is given. A clear window, in which it stays under 1 just above the plasmon, is looked for only where the plasmon lies under 5 eV.", "At 633 nm, by axis, ε is −7.4 + 18i along a, 2.5 + 24i along b and 1.9 + 19i along c. Depending on the polarisation, it reflects 61% along a, 55% along b and 51% along c, a contrast of 10 points.", "The absorption of a small sphere of it in water has no strong, clear peak between 0.5 and 5 eV, but rises to 75 μm² per μm³ by 5 eV. The sphere's plasmon needs ε₁ near −3.5 and a small ε₂.", "From 0.86 eV to 2.37 eV, ε₁ is negative for one polarisation and positive for another, and that is the widest of several such stretches. But to count as hyperbolic it has to be larger in size than ε₂ in both, and no such range is 0.05 eV wide. Within that stretch it comes nearest at 1.13 eV, where ε is −10 + 35i along a, −3.9 + 29i along b and 7.9 + 27i along c."]}, "run_times": {"this_property": ["r²SCAN single point with independent-particle optics (5 atoms, 864 k-points, 63 empty bands, spin-polarised): 15 min on 4 vCPUs (AMD EPYC)."]}}